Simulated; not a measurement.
{"formula": "CuSn(BO3)2", "space_group": "P-1", "property": "altermagnetism and spin splitting", "method": {"name": "r²SCAN+U (U = 3 eV on Cu)", "program": "dft", "known_error": "Its classing of a given order agreed with a second analysis for all 137 antiferromagnets in our tests, so it is as sure as the calculated order and structure."}, "notes": ["The values leave out spin–orbit coupling.", "The remaining notes are on the crystal's structure and ground state.", "In our tests on ten oxides and oxychlorides of divalent Cu, the gap in r²SCAN with a U missed measured ones by 0.4 eV on average, and was from 1.0 too narrow to 0.4 too wide.", "r²SCAN+U can choose the wrong magnetic order, or give one to a crystal that really has none.", "With a U, an order of the d orbitals can distort a crystal far more than it really does."], "structure": {"cell": {"a": 4.665, "b": 4.695, "c": 5.515, "alpha": 89.08, "beta": 67.24, "gamma": 62.21}, "sites": [["Cu", "1a", 0, 0, 0], ["Sn", "1g", 0, 0.5, 0.5], ["B", "2i", 0.4792, 0.7734, 0.2541], ["O", "2i", 0.1997, 0.0602, 0.2467], ["O", "2i", 0.2213, 0.2301, 0.7488], ["O", "2i", 0.462, 0.4919, 0.2674]], "relaxed_in": "r²SCAN+U (U = 3 eV on Cu)", "starting_structure": "a calculated one from the Open Quantum Materials Database"}, "values": {"is_altermagnet": false, "largest_spin_moment_within_a_sphere_μB": 0.77}, "ground_state": {"method": "r²SCAN+U", "program": "dft", "energy_above_hull_meV_per_atom": 42, "magnetic_order": "antiferromagnetic"}, "notes_on_the_results": {"notes": ["In the calculated order, spins are parallel out to 4.66 Å, and opposed in all of the Cu–Cu pairs at 4.70 Å and in all at 4.84 Å. The real crystal's pattern can be another.", "It isn't an altermagnet, since a translation takes one spin's atoms to the other's, which makes the two spins' bands the same at every k-point. None of the orders that were searched is one.", "The remaining notes are on the crystal's structure and ground state.", "The crystal's relaxation began in space group R-3 with 10 atoms in the primitive cell, and didn't keep that symmetry."]}}